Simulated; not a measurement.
{"formula": "Ba3Mg7Sn4", "space_group": "C2/m", "property": "Mössbauer parameters", "of": {"nucleus": "119Sn"}, "method": {"name": "r²SCAN", "program": "dft", "known_error": "In our tests its isomer shifts missed 27 measured ones by 0.12 mm/s on average, and its splittings were typically a quarter off, and too large for tin(II)."}, "notes": ["The parameters are for atoms at rest. Velocities are for the γ ray of 23.87 keV. The splitting has the sign of eQVzz, for the excited level's tabulated quadrupole moment Q of −132 mb (Stone, IAEA, INDC(NDS)-0833, 2021). A site's number counts its element's sites in the structure's order.", "The isomer shift is against CaSnO₃ or SnO₂, from the density at the nucleus by a straight line that is fitted to the measured shifts of 27 sites. How well it ranks similar crystals hasn't been tested.", "Spin–orbit coupling is left out, which can move the gradients at and beside Sn. In our tests it moved some heavy elements' by next to nothing, and Bi's in Bi₂Se₃ by over half.", "Where the asymmetry is near 1, the signs and Vzz's axis say little."], "structure": {"cell": {"a": 18.46, "b": 4.908, "c": 11.073, "beta": 125.04}, "sites": [["Ba", "2a", 0, 0, 0], ["Ba", "4i", 0.3029, 0, 0.3008], ["Mg", "2c", 0, 0, 0.5], ["Mg", "4i", 0.1586, 0, 0.4279], ["Mg", "4i", 0.3239, 0, 0.9774], ["Mg", "4i", 0.4951, 0, 0.696], ["Sn", "4i", 0.1265, 0, 0.8431], ["Sn", "4i", 0.346, 0, 0.7234]], "relaxed_in": "r²SCAN", "starting_structure": "a calculated one from the Alexandria database"}, "values": {"sites": {"Sn1": {"isomer_shift_mm_per_s": 1.95, "quadrupole_splitting_mm_per_s": -1.1, "Vzz_1e21_V_per_m2": 12.0, "asymmetry": 0.83, "Vzz_axis": "at 64° to its shortest bond (to Mg)"}, "Sn2": {"isomer_shift_mm_per_s": 1.85, "quadrupole_splitting_mm_per_s": -0.72, "Vzz_1e21_V_per_m2": 8.1, "asymmetry": 0.69, "Vzz_axis": "towards a neighbouring Mg"}}, "mean_isomer_shift_mm_per_s": 1.9}, "ground_state": {"method": "r²SCAN", "program": "dft", "energy_above_hull_meV_per_atom": 46, "magnetic_order": "none"}, "notes_on_the_results": {"notes": ["By Löwdin's projections, Sn1's valence shell holds 1.59 s and 3.87 p electrons, of which the p orbital along the axis of Vzz holds 1.24 electrons, and the two across it 1.32 each on average; Sn2's valence shell holds 1.54 s and 3.91 p electrons, of which the p orbital along the axis of Vzz holds 1.28 electrons, and the two across it 1.32 each on average. These counts move charge from anions to cations, so they compare only between sites with like neighbours, and to about 0.03 electron. In our tests an imbalance of under 0.2 electron followed the gradient poorly. In a few test crystals an s electron was worth about +3.6 mm/s of shift, and a p electron −0.4."]}, "run_times": {"this_property": ["r²SCAN single point with electric field gradients, 2 runs (14 atoms): 18 s (240 k-points) and 29 s (432 k-points) on 16 vCPUs (AMD EPYC).", "r²SCAN single point (14 atoms, 240 k-points): 23 s on 16 vCPUs (AMD EPYC).", "Together these used 19 vCPU-minutes."]}}